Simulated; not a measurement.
{"material": "amorphous P₀.₉Hf₀.₁O₂.₄₅ on GaN", "family": "amorphous insulators on GaN and silicon carbide", "design": {"channel": "GaN", "host": "P", "guest": "Hf", "share": 0.1, "nitrogen": 0}, "what": "one cell of amorphous P₀.₉Hf₀.₁O₂.₄₅", "formula": "Hf3O76P28", "method": "Quenched from the melt with the learned potential PET-MAD, which also gave the vibrations, and relaxed with its cell in r²SCAN (our DFT code). The gap with vibrations is from one snapshot, so its difference from the gap at rest is noisy. A gap is at Γ. It passes over one filled level for every 20 anions, and up to as many empty ones that are spread over fewer than ten atoms. The optical permittivity is from r²SCAN in VASP.", "check_against_measurements": {"summary": "Barriers for holes were compared with 18 photoemission values from three groups, mostly of simple oxides on GaN. A change of insulator within one group's values was 0.63 eV off, against 1.03 eV for predicting no change, but among the metal oxides alone it was hardly better than predicting no change. Barriers for electrons failed the same check (1.6 eV off, no better than no change), and oxynitrides, the interface's own dipole and the other properties are unchecked.", "properties": {"barrier for holes": {"bar": "missed, with an error in a change of 0.63 eV, where 0.5 was allowed and predicting no change gives 1.03", "least_change_taken_as_resolved": "0.65 eV"}}, "failed": {"barrier for electrons": "an error in a change of 1.63 eV, against a bar of 0.50 and 1.60 for predicting no change"}}, "known_limit": "Against 12 measured cases on GaN and SiC, ten of this method's conduction edges were within about 0.8 eV, as often high as low. MgO's was about 3 eV too low, and that of an oxide of Al and Ti 1.5 eV too high. So a change in the barrier for electrons between insulators was no better than predicting none.", "caveats": ["By our own rule, a cell is partly crystallised if its cations' strongest Bragg peak is over half a perfect crystal's. Glassy ones have 0.15 to 0.4 of it, and some lie between.", "The hybrid's gaps of these glasses can miss those of real films by about 2 eV either way. Silica's is 9.9 eV against a measured 8.9 (Afanas'ev and Stesmans, 2000), and MgO's barriers on GaN are 2.3 eV for holes and 0.1 for electrons, against a measured 1.2 and 2.8 (Supardan and colleagues, 2019)."], "quench_ps": 14.1, "partly_crystallised": false, "density_g_cm3": 2.314, "optical_permittivity_zz": 2.125, "gap_ev": {"r2scan": 4.927, "hse06": 6.1, "dielectric_dependent_pbe0": 9.266, "dielectric_dependent_pbe0_with_vibrations": 9.679}, "cations": {"Hf": {"anions_around": 6.333, "median_bond_angstrom": 2.088}, "P": {"anions_around": 4.0, "median_bond_angstrom": 1.563}}, "largest_force_left_ev_angstrom": 0.353, "structure_from_learned_potential": {"lattice_angstrom": [[12.789, 0.0, 0.0], [0.0, 12.789, 0.0], [0.0, 0.0, 12.789]], "sites_fractional": [["P", 0.3194, 0.1981, 0.647], ["O", 0.5358, 0.0381, 0.3739], ["O", 0.8352, 0.6593, 0.5353], ["P", 0.0161, 0.7701, 0.0901], ["O", 0.7168, 0.0389, 0.8703], ["O", 0.2432, 0.4545, 0.6636], ["O", 0.6629, 0.7634, 0.6204], ["O", 0.8106, 0.8915, 0.8602], ["O", 0.5175, 0.8716, 0.692], ["O", 0.446, 0.4881, 0.6276], ["O", 0.1981, 0.2264, 0.6072], ["O", 0.212, 0.0471, 0.4241], ["O", 0.8497, 0.0103, 0.0274], ["O", 0.6818, 0.5894, 0.7136], ["P", 0.9722, 0.1244, 0.4594], ["Hf", 0.2788, 0.9727, 0.5487], ["O", 0.978, 0.8054, 0.9892], ["O", 0.1687, 0.3333, 0.7937], ["P", 0.5132, 0.9387, 0.4221], ["P", 0.9057, 0.6559, 0.6308], ["O", 0.1444, 0.6713, 0.4412], ["P", 0.6743, 0.8292, 0.1184], ["P", 0.4866, 0.7938, 0.2467], ["O", 0.7411, 0.4777, 0.457], ["O", 0.5894, 0.7789, 0.8544], ["O", 0.6721, 0.6157, 0.3568], ["O", 0.7051, 0.7233, 0.095], ["P", 0.2308, 0.4405, 0.7904], ["O", 0.7895, 0.5716, 0.8795], ["O", 0.543, 0.4581, 0.403], ["O", 0.3815, 0.8463, 0.2388], ["O", 0.6784, 0.9083, 0.0188], ["P", 0.5037, 0.7785, 0.7803], ["P", 0.1545, 0.0902, 0.3301], ["O", 0.5911, 0.602, 0.5363], ["O", 0.4989, 0.682, 0.237], ["O", 0.4009, 0.2236, 0.2076], ["O", 0.8659, 0.1553, 0.4407], ["O", 0.8823, 0.9277, 0.3376], ["P", 0.2755, 0.8334, 0.7763], ["P", 0.0938, 0.5631, 0.3928], ["O", 0.3163, 0.1709, 0.7574], ["Hf", 0.2359, 0.8995, 0.1816], ["P", 0.6217, 0.8769, 0.6289], ["P", 0.0922, 0.2545, 0.8496], ["O", 0.6979, 0.9414, 0.6943], ["O", 0.7553, 0.886, 0.2001], ["P", 0.8537, 0.8385, 0.2555], ["O", 0.1646, 0.4769, 0.4116], ["O", 0.218, 0.1816, 0.2818], ["P", 0.7834, 0.9828, 0.7783], ["P", 0.611, 0.6492, 0.6389], ["P", 0.7994, 0.5999, 0.7713], ["O", 0.188, 0.8449, 0.5158], ["P", 0.2649, 0.9594, 0.9774], ["O", 0.9969, 0.0027, 0.4736], ["O", 0.8649, 0.0387, 0.7238], ["O", 0.3916, 0.7902, 0.8192], ["O", 0.8938, 0.5465, 0.2481], ["O", 0.2391, 0.18, 0.0934], ["O", 0.8752, 0.5428, 0.6906], ["O", 0.3532, 0.4069, 0.7918], ["O", 0.1273, 0.7898, 0.1268], ["O", 0.3193, 0.0381, 0.2], ["O", 0.837, 0.711, 0.7281], ["O", 0.1881, 0.8212, 0.3217], ["O", 0.0695, 0.1758, 0.7512], ["O", 0.0547, 0.1537, 0.3726], ["O", 0.0165, 0.817, 0.4243], ["P", 0.7719, 0.9634, 0.9605], ["O", 0.5655, 0.8589, 0.165], ["O", 0.8544, 0.8758, 0.53], ["O", 0.2431, 0.914, 0.8652], ["O", 0.3099, 0.904, 0.6867], ["O", 0.5376, 0.8359, 0.3588], ["O", 0.4118, 0.9183, 0.4819], ["O", 0.9476, 0.8356, 0.183], ["O", 0.1492, 0.0383, 0.6344], ["O", 0.3341, 0.8873, 0.0399], ["O", 0.1689, 0.9768, 0.0427], ["O", 0.1926, 0.5225, 0.8571], ["O", 0.9827, 0.5598, 0.4361], ["O", 0.1616, 0.1832, 0.9208], ["O", 0.2051, 0.7467, 0.7615], ["O", 0.3436, 0.2702, 0.9484], ["P", 0.1115, 0.148, 0.6417], ["P", 0.9307, 0.9011, 0.4503], ["O", 0.0148, 0.6856, 0.6279], ["O", 0.9965, 0.2945, 0.8926], ["O", 0.5076, 0.6799, 0.7002], ["O", 0.8322, 0.742, 0.3156], ["P", 0.3653, 0.4199, 0.6666], ["O", 0.0802, 0.601, 0.2738], ["P", 0.2751, 0.1855, 0.9764], ["P", 0.6339, 0.5221, 0.4212], ["O", 0.9849, 0.6539, 0.1145], ["Hf", 0.8319, 0.5919, 0.3861], ["O", 0.6046, 0.9239, 0.5227], ["O", 0.0183, 0.1717, 0.5658], ["O", 0.3562, 0.1154, 0.571], ["O", 0.1221, 0.0072, 0.2542], ["P", 0.9984, 0.553, 0.1885], ["O", 0.3736, 0.3058, 0.6172], ["O", 0.3176, 0.0693, 0.9515], ["P", 0.1407, 0.7899, 0.423], ["P", 0.3108, 0.1571, 0.1959], ["O", 0.0368, 0.462, 0.1336]]}, "structure_after_r2scan": {"lattice_angstrom": [[12.129, 0.594, 0.182], [0.594, 12.265, 0.206], [0.182, 0.206, 12.671]], "sites_fractional": [["P", 0.2988, 0.2244, 0.6176], ["O", 0.5763, 0.0223, 0.365], ["O", 0.8601, 0.6302, 0.5521], ["P", 0.0215, 0.7632, 0.1026], ["O", 0.6912, 0.027, 0.859], ["O", 0.2002, 0.4921, 0.6373], ["O", 0.6714, 0.7169, 0.6234], ["O", 0.84, 0.9044, 0.8498], ["O", 0.5109, 0.8358, 0.6875], ["O", 0.4031, 0.5296, 0.5703], ["O", 0.1651, 0.2531, 0.5863], ["O", 0.1822, 0.0567, 0.4143], ["O", 0.8315, 0.0395, 0.0129], ["O", 0.7222, 0.5836, 0.7768], ["P", 0.9273, 0.1327, 0.4654], ["Hf", 0.2731, 0.9854, 0.5361], ["O", 0.9476, 0.8147, 0.0234], ["O", 0.1424, 0.3655, 0.7749], ["P", 0.5322, 0.9275, 0.4139], ["P", 0.9386, 0.6445, 0.6405], ["O", 0.1767, 0.6619, 0.4321], ["P", 0.6957, 0.8122, 0.1148], ["P", 0.4965, 0.7831, 0.2403], ["O", 0.8055, 0.4262, 0.4723], ["O", 0.5646, 0.7733, 0.8764], ["O", 0.6804, 0.5734, 0.4129], ["O", 0.7369, 0.6984, 0.109], ["P", 0.2058, 0.473, 0.7656], ["O", 0.8654, 0.5948, 0.9167], ["O", 0.5977, 0.3841, 0.4653], ["O", 0.3851, 0.8488, 0.2334], ["O", 0.7014, 0.8858, 0.0092], ["P", 0.4929, 0.7551, 0.7911], ["P", 0.1162, 0.104, 0.3212], ["O", 0.6485, 0.5143, 0.6108], ["O", 0.5107, 0.6657, 0.2313], ["O", 0.3655, 0.2528, 0.2119], ["O", 0.8103, 0.1583, 0.4546], ["O", 0.8695, 0.92, 0.3495], ["P", 0.2593, 0.8529, 0.7702], ["P", 0.1391, 0.5459, 0.3922], ["O", 0.3052, 0.1987, 0.7303], ["Hf", 0.2327, 0.9123, 0.1742], ["P", 0.6258, 0.8395, 0.6307], ["P", 0.0619, 0.2917, 0.8355], ["O", 0.6944, 0.897, 0.7064], ["O", 0.767, 0.8774, 0.1963], ["P", 0.8515, 0.8217, 0.2755], ["O", 0.2248, 0.4594, 0.4185], ["O", 0.1709, 0.2039, 0.2722], ["P", 0.7696, 0.9784, 0.7642], ["P", 0.6437, 0.605, 0.6838], ["P", 0.8515, 0.6034, 0.8048], ["O", 0.2057, 0.8415, 0.5082], ["P", 0.2651, 0.9839, 0.9703], ["O", 0.9722, 0.006, 0.485], ["O", 0.8225, 0.0488, 0.6893], ["O", 0.3668, 0.766, 0.8077], ["O", 0.9229, 0.5461, 0.2549], ["O", 0.213, 0.2135, 0.0845], ["O", 0.9277, 0.5344, 0.7207], ["O", 0.3361, 0.4357, 0.7478], ["O", 0.137, 0.7964, 0.1151], ["O", 0.3022, 0.0589, 0.1952], ["O", 0.8657, 0.7125, 0.7344], ["O", 0.185, 0.8276, 0.3134], ["O", 0.0402, 0.2077, 0.7424], ["O", 0.0028, 0.1637, 0.3668], ["O", 0.022, 0.8113, 0.4381], ["P", 0.7756, 0.9677, 0.95], ["O", 0.5749, 0.8475, 0.1547], ["O", 0.846, 0.8596, 0.5456], ["O", 0.249, 0.9453, 0.8562], ["O", 0.3098, 0.9128, 0.6764], ["O", 0.5489, 0.8179, 0.352], ["O", 0.4179, 0.9305, 0.4669], ["O", 0.9647, 0.79, 0.2227], ["O", 0.1352, 0.0567, 0.6307], ["O", 0.3431, 0.9047, 0.0315], ["O", 0.1596, 0.0005, 0.035], ["O", 0.169, 0.557, 0.8386], ["O", 0.0224, 0.5392, 0.438], ["O", 0.1364, 0.2132, 0.9102], ["O", 0.1612, 0.7961, 0.7641], ["O", 0.3151, 0.3085, 0.9317], ["P", 0.084, 0.1719, 0.632], ["P", 0.9211, 0.896, 0.4641], ["O", 0.048, 0.678, 0.62], ["O", 0.9589, 0.3413, 0.8786], ["O", 0.5253, 0.6379, 0.7351], ["O", 0.8124, 0.7315, 0.3437], ["P", 0.331, 0.455, 0.6189], ["O", 0.1235, 0.5756, 0.2696], ["P", 0.2528, 0.2191, 0.9662], ["P", 0.6792, 0.4615, 0.4693], ["O", 0.0284, 0.6344, 0.1062], ["Hf", 0.8578, 0.5689, 0.4022], ["O", 0.6141, 0.8904, 0.5222], ["O", 0.9796, 0.1896, 0.5613], ["O", 0.3396, 0.1344, 0.5431], ["O", 0.0944, 0.0194, 0.2443], ["P", 0.0335, 0.5342, 0.1908], ["O", 0.3453, 0.3341, 0.5753], ["O", 0.3129, 0.099, 0.9459], ["P", 0.1538, 0.7869, 0.4206], ["P", 0.2795, 0.1839, 0.192], ["O", 0.068, 0.4302, 0.1436]]}, "run_times": ["r²SCAN and HSE06 on the channel's crystal in our DFT code (4 atoms): 11 s on 16 vCPUs (Intel Xeon).", "melt, quench and vibrations of the glass with PET-MAD, 6 runs (107 atoms): 2,508 to 2,619 s each on 4 vCPUs (AMD EPYC).", "r²SCAN relaxation of the glass in our DFT code, 6 runs (107 atoms): 429 to 899 s each on 16 vCPUs (AMD EPYC, Intel Xeon).", "levels of the glass in our DFT code, once with HSE06 and twice with dielectric-dependent PBE0, 6 runs (107 atoms): 278 to 500 s each on 16 vCPUs (AMD EPYC, Intel Xeon).", "melt and quench of the insulator on the channel with PET-MAD, 10 runs (291 atoms): 682 to 1,903 s each on 16 vCPUs (AMD EPYC, Intel Xeon).", "r²SCAN relaxation of the stack in our DFT code, 10 runs (381 atoms): 729 to 1,370 s each on 16 vCPUs (AMD EPYC, Intel Xeon)."]}